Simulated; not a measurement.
{"film": "amorphous In–Ga–Zn oxide (In:Ga:Zn = 1:3:2)", "defect": "one added H", "method": "Plane-wave PAW DFT in VASP 6.6.1, with the potentials In_d, Ga_d_GW, Zn, O and H, at 450 eV, in a periodic amorphous cell of about 72 metal atoms, made self-consistent at the one k-point (¼, ¼, ¼). Each run begins with a rough one in PBEsol, which in a charged cell gives a BRMIX warning, as it starts from neutral atoms. Every run is a single point at a structure that r²SCAN relaxed in our DFT code, in a cell that a learned potential had quenched. A defect's structure is a minimum from a search about one site. It needn't be the lowest there, nor its charge the stable one. The cell has one defect for about 100 O, and a uniform background cancels any charge. Its O are matched to the perfect film's by the least movement, which also names any vacant site, and a distance from the defect is from the nearest of that site and its H. r²SCAN and LAK are meta-GGAs, and HSE06 is a screened hybrid. A shift is a core electron's binding energy, as XPS sees it, less its element's mean in the perfect cell. An initial-state shift has no hole, and is that of the depth of r²SCAN's 1s level, for the metals too. A shift with the hole comes from the cost in total energy of taking an electron from one atom's O 1s, In 3d, Ga 2p or Zn 2p shell and out of the cell, while the valence electrons relax, without spin, and the atoms and the other core electrons are held. That cost less the 1s level's depth is set against its mean over eight O, or two atoms of that metal, drawn at random from the perfect cell, and the difference is added to the initial-state shift. A defect's cell is aligned with the perfect one on the levels of the half of the atoms that lie furthest from the defect. The atoms described are any hydroxyl's O, the nearest metal to any H on metal and, where electrons are trapped, the nearby metal or pair of metals whose spheres gain most s electrons in r²SCAN. Beside an H, those must also match the metals that hold the electrons in our DFT code. If that leaves no O or no metal, the most changed one is added, which is that within 4 Å whose 1s level the defect moves most, up or down. In, Ga and Zn count as bonded to O within 2.65, 2.35 and 2.5 Å, and to H within 2.45, 2.2 and 2.25, and H to O within 1.3.", "film's_making": "The film is modelled by 8 cubic, periodic and stoichiometric cells of 168 atoms, with no surface and no hydrogen of their own. A learned potential cooled each from a melt, at 10 K/ps from 1,900 to 700 K, at no pressure. r²SCAN relaxed the cells to zero pressure, though a cube keeps a shear stress of about 1 GPa, and aged them: it put a vacancy (neutral, and +2) or a proton at each O, or a hydride beside each metal atom, relaxed, undid that and relaxed again, and kept any form that was over 0.04 eV lower with no O–O or metal–metal bond. A wider search can still find lower ones. A sputtered or ALD film isn't made so, and its structure may differ.", "known_errors": "An initial-state shift can have the wrong sign beside a defect: in our first 450 or so defects, r²SCAN's hole added 0.4 to 1.0 eV at a hydroxyl, and took 0.3 to 1.0 eV from a metal with trapped electrons, 0.2 ± 0.1 from a hydride's metal and 0.1 ± 0.2 from an O beside a vacancy. Beside a charged defect that was alone, with no free carriers, the shifts would be roughly 0.2 eV higher for each positive charge and lower for each negative one, which can be 100% of them, and that isn't added. The few drawn atoms leave the zero of the shifts with a hole unsure by about 0.04 eV, or 8% of a shift of 0.5 eV. In five defects' cells, a cutoff of 600 eV or four k-points moved r²SCAN's shifts by at most 0.01 eV, or 2% of their mean size. Between gases, such shifts were within about 5% of those of PySCF with all electrons, though each metal had only two or three gases. No larger cell was tried, and no second code has repeated a film.", "lab_check": "Against hydroxyls' measured O 1s shifts in eight crystalline hydroxides and oxyhydroxides, r²SCAN's were 14% (0.16 eV) off on average, mostly too small, which passes our bar of 25%. LAK's and HSE06's were 12% off. In amorphous InGaZnO₄, ZnGa₂O₄ and ZnAl₂O₄, seven separations of O 1s from a metal's line, less the same in that metal's own oxide, were 92% (0.23 eV) off in r²SCAN, which misses that bar, though the sources themselves scatter by 0.1 to 0.3 eV. The shifts of metal–metal bonds in GaSe and InSe had the right sign and were 33% too small, but are too few for a test. No shift at a vacancy or a hydride was checked.", "series": "XPS shifts: added H atoms in amorphous In–Ga–Zn oxide (In:Ga:Zn = 1:3:2)", "cell": {"name": "cell 4, site 157", "atoms_with_no_defect": "In12 Ga36 Zn24 O96", "side_Å": 12.92, "film's_density_g/cm³": 5.48}, "charge": "−1", "hydrogen_is": "a hydroxyl", "atoms_within_4_Å_of_the_defect_or_described_below,_by_their_numbers_in_this_cell,_xyz_in_Å": "H 168: 0.00 0.00 0.00; O 103: -0.67 0.07 -0.71; O 119: 1.18 -0.87 1.09; Ga 27: -0.75 1.56 -1.82; Zn 71: -2.50 -0.34 0.00; Ga 13: 2.62 -0.34 0.07; O 165: 1.06 1.87 -1.98; In 10: 0.44 -2.92 0.55; O 153: 2.51 -0.55 -1.74; O 93: -1.43 -2.84 -0.16; O 157: 2.92 1.48 0.33; Zn 57: 1.44 -0.30 3.01; O 156: -2.52 -1.33 1.82; Ga 34: 1.94 2.78 -0.59; O 99: 0.76 3.45 0.61; Ga 33: -1.85 -0.21 3.12; O 82: -1.92 1.61 2.67; Ga 29: -3.10 1.63 1.08; O 133: -1.79 0.77 -3.15; Ga 31: 2.06 0.63 -3.07; O 90: 2.20 -3.19 -0.54; O 137: -0.25 -0.40 3.95; O 83: -3.47 -1.62 -1.07; O 118: -1.36 3.31 -1.75", "about_this_form": ["Its H is bonded as at charge +1, and metals nearby trap the two further electrons. Except in Ga-rich films with no In, such forms nearly always lie over their site's form at +1 in HSE06, even with the Fermi level at the conduction edge."], "atoms": [{"line": "O 1s of atom 103", "is": "a hydroxyl's O", "neighbours_(and_how_many_O_each_metal_has)": "Ga at 1.85 Å (4 O), Zn at 2.00 Å (3 O); H at 0.983 Å", "from_the_defect_Å": 0.98, "in_the_perfect_film": "Zn at 1.85 Å (4 O), Ga at 1.85 Å (4 O), Ga at 1.88 Å (4 O)", "moved_from_there_Å": 1.61, "initial-state_shift_in_r²SCAN_eV": 0.38, "of_which_the_change_from_the_perfect_film_eV": -0.25, "shift_with_the_hole_eV": {"r²SCAN": 0.83, "LAK": 0.93, "HSE06": 0.8}}, {"line": "Ga 2p of atom 29", "is": "a metal with a share of the trapped electrons", "neighbours": "O at 1.85, 1.91 and 1.99 Å; nearest metal Zn at 2.33 Å", "from_the_defect_Å": 3.67, "in_the_perfect_film": "O at 1.80, 1.86, 1.88 and 1.88 Å; nearest metal Ga at 2.99 Å", "moved_from_there_Å": 0.31, "s_electrons_gained_in_r²SCAN": 0.16, "initial-state_shift_in_r²SCAN_eV": -0.5, "of_which_the_change_from_the_perfect_film_eV": -0.75, "shift_with_the_hole_eV": {"r²SCAN": -0.96, "LAK": -0.99, "HSE06": -1.04}}, {"line": "Zn 2p of atom 71", "is": "a metal with a share of the trapped electrons", "neighbours": "O at 1.93, 2.00 and 2.07 Å; nearest metal Ga at 2.33 Å", "from_the_defect_Å": 2.52, "in_the_perfect_film": "O at 1.85, 1.94, 1.97 and 2.04 Å; nearest metal Ga at 2.65 Å", "moved_from_there_Å": 0.65, "s_electrons_gained_in_r²SCAN": 0.06, "initial-state_shift_in_r²SCAN_eV": 0.32, "of_which_the_change_from_the_perfect_film_eV": -0.16, "shift_with_the_hole_eV": {"r²SCAN": -0.39, "LAK": -0.47, "HSE06": -0.48}}], "other_atoms_within_4_Å": {"columns": "the atom (and its neighbours), its distance from the defect in Å, its initial-state shift in r²SCAN, and the change in that from the perfect film, in eV", "rows": ["O 119 (InGaZn) 1.83 -0.01 0.15", "Ga 27 (4 O) 2.51 0.45 -0.01", "Ga 13 (4 O) 2.64 0.03 0.08", "O 165 (Ga3) 2.92 0.28 -0.28", "In 10 (5 O) 3.00 0.18 -0.01", "O 153 (Ga2Zn) 3.11 0.22 0.02", "O 93 (In2Ga, was In2GaZn) 3.18 -0.46 -0.85", "O 157 (Ga3) 3.29 0.58 0.00", "Zn 57 (4 O) 3.35 0.11 0.06", "O 156 (Ga2Zn) 3.38 -0.20 -0.37", "Ga 34 (4 O) 3.44 0.06 -0.03", "O 99 (GaZn2) 3.58 -0.45 0.02", "Ga 33 (4 O) 3.64 -0.12 -0.18", "O 82 (Ga3) 3.66 -0.20 -0.43", "O 133 (Ga3) 3.70 0.61 -0.15", "Ga 31 (5 O) 3.75 -0.20 -0.06", "O 90 (InGaZn) 3.91 0.16 0.08", "O 137 (GaZn2) 3.97 -0.29 -0.06", "O 83 (InGaZn) 3.97 -0.15 -0.04", "O 118 (GaZn3) 3.99 0.56 0.01"]}, "initial-state_shifts_in_r²SCAN_of_the_cell's_95_O_other_than_a_hydroxyl's": {"mean_change_from_the_perfect_film_of_the_13_within_4_Å_eV": -0.15, "greatest_eV": {"here": 1.03, "at_the_same_sites_in_the_perfect_film": 0.98}, "number_over_+0.8_eV": {"here": 1, "at_the_same_sites_in_the_perfect_film": 1}}, "rough_addition_to_the_shifts_beside_the_defect_if_it_were_alone,_with_no_background_or_free_carriers,_as_a_point_charge_in_the_film's_calculated_static_permittivity_eV": -0.23, "mean_seconds_for_one_hole_on_16_vCPUs,_with_the_last_two_starting_from_r²SCAN's_orbitals": {"the start in PBEsol": 254, "r²SCAN": 386, "LAK": 358, "HSE06": 2362}, "run_times": ["r²SCAN ground state, with core levels and field gradients, in VASP, 2 runs (168 to 169 atoms): 820 to 1,013 s each on 16 vCPUs (Intel Xeon).", "single points with a core hole in r²SCAN, then LAK, then HSE06, in VASP, 3 runs (169 atoms): 2,746 to 3,761 s each on 16 vCPUs (AMD EPYC, Intel Xeon).", "LAK ground state, with core levels and field gradients, in VASP (169 atoms): 788 s on 16 vCPUs (Intel Xeon).", "HSE06 ground state, with core levels and field gradients, in VASP (169 atoms): 4,475 s on 16 vCPUs (AMD EPYC)."]}